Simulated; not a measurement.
{"formula": "Ba2Pt6BSb", "space_group": "R-3m", "property": "optical response and colour of a metal", "method": {"name": "r²SCAN", "program": "dft", "known_error": "In our tests on 21 metals, its reflectance near 633 nm missed the measured one by 4 percentage points in the median, but by 19 to 28 in copper, TiN and AuAl₂, and in an earlier test by 38 in VN."}, "notes": ["The spectrum is that of independent particles, without local fields or spin–orbit coupling. The free electrons' damping isn't calculated, but taken as 0.1 eV. The transitions between bands are smeared by 0.1 eV, and their lifetimes, which would smooth peaks and dips, are left out.", "A reflectance is a flat surface's at normal incidence, and the colour is that of its mirror reflection in daylight. They and ε are means over polarisations. The film is free-standing and has that mean ε, and the sunlight is AM1.5G. The sphere is far smaller than the wavelength, and a value for a range is a mean over photon energy.", "The lowest plasmon is taken as the first energy at which ε₁ rises through zero with an ε₂ under 2, or under 5 if that zero is sharp. The strongest peak of energy loss can lie far higher. Over 8 eV ε₁ often grazes zero, so the plasmon can be many eV wide, and another zero could have counted. Its energy hasn't been tested against measurement."], "structure": {"cell": {"a": 6.172, "c": 18.611}, "sites": [["Ba", "6c", 0, 0, 0.2167], ["Pt", "18h", 0.1525, 0.8475, 0.6137], ["B", "3a", 0, 0, 0], ["Sb", "3b", 0, 0, 0.5]], "relaxed_in": "r²SCAN", "starting_structure": "a calculated one from the Alexandria database"}, "values": {"unscreened_plasma_energy_of_free_electrons_eV": 2.17, "least_unscreened_plasma_energy_over_polarisations_eV": 1.86, "polarisation_of_plasmon_and_onset": "across c", "lowest_plasmon_eV": 12.01, "interband_onset_eV": null, "reflectance_percent": {"450 nm": 48, "550 nm": 56, "633 nm": 57, "650 nm": 57}, "permittivity_at_633_nm": {"ε1": -2.1, "ε2": 18}, "interband_ε2": {"0.5 eV": 84, "0.75 eV": 37, "1 eV": 32, "1.25 eV": 31, "1.5 eV": 22, "2 eV": 18, "3 eV": 9.2, "5 eV": 5.4}, "plasmonic_quality_−ε1/ε2_at_633_nm": 0.11, "colour_CIELAB": {"L*": 79, "a*": -2, "b*": 7, "C*": 7}, "sunlight_absorbed_by_an_opaque_piece_percent": 42, "daylight_through_a_10_nm_film_percent": 28, "width_of_hyperbolic_range_eV": 0.0, "absorption_of_a_small_sphere_in_water_um2_per_um3": {"400 to 700 nm": 21, "700 to 1350 nm": 5.3}, "mean_interband_ε2_from_800_to_2500_nm": 36}, "ground_state": {"method": "r²SCAN", "program": "dft", "energy_above_hull_meV_per_atom": 50, "magnetic_order": "none"}, "notes_on_the_results": {"notes": ["The free electrons' plasma energy is 2.17 eV (2.3 across c and 1.9 along c). The plasmon is given for light polarised across c, where the crystal conducts best. That polarisation's ε₁ first rises through zero at 3.84 eV, but with an ε₂ of 6.5 that is too damped to count as a plasmon. The lowest zero that is sharp, or has little loss, is the plasmon at 12.01 eV.", "For light polarised across c, the ε₂ of the transitions between bands is already over 1 at 0.3 eV, the lowest energy that is looked at, so no onset is given. A clear window, in which it stays under 1 just above the plasmon, is looked for only where the plasmon lies under 5 eV.", "At 633 nm, by axis, ε is −6.8 + 17i across c and 7.3 + 22i along c. Depending on the polarisation, it reflects 60% across c and 51% along c, a contrast of 9 points.", "The absorption of a small sphere of it in water has no strong, clear peak between 0.5 and 5 eV, but rises to 59 μm² per μm³ by 5 eV. The sphere's plasmon needs ε₁ near −3.5 and a small ε₂.", "From 0.3 eV, the lowest energy that is looked at, to 2.27 eV, ε₁ is negative for one polarisation and positive for another, and that is the widest of several such stretches. But to count as hyperbolic it has to be larger in size than ε₂ in both, and no such range is 0.05 eV wide. Within that stretch it comes nearest at 0.78 eV, where ε is −25 + 38i across c and 15 + 32i along c."]}, "run_times": {"this_property": ["r²SCAN single point with independent-particle optics (10 atoms, 320 k-points, 173 bands, k·p interpolation between the k-points): 1.7 min on 4 vCPUs (AMD EPYC)."]}}